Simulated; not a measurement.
{"formula": "Ba3AsN", "space_group": "Pm-3m", "property": "spin–orbit splittings at the band edges", "method": {"name": "r²SCAN with spin–orbit coupling", "program": "dft", "known_error": "In our tests on 11 semiconductors with no atom heavier than tellurium, r²SCAN's split-off energies were typically 5% under the measured ones (in Carrier and Wei, arXiv:cond-mat/0403409), while its gaps are usually too narrow, and its spin splittings have had only one test against measurement (Sakano et al., arXiv:1205.3005)."}, "notes": ["The bands, and so the gap, were made self-consistent with spin–orbit coupling, with no atom moved.", "The crystal has an inversion, which with time reversal keeps every level twofold, so no band's spins are split."], "caution": "Some of these results are doubtful; see the notes after them.", "structure": {"cell": {"a": 5.384}, "sites": [["Ba", "3c", 0, 0.5, 0.5], ["As", "1a", 0, 0, 0], ["N", "1b", 0.5, 0.5, 0.5]], "relaxed_in": "r²SCAN+rVV10", "starting_structure": "a calculated one from the Materials Project"}, "values": {"r²SCAN_gap_without_the_coupling_eV": 0.18, "r²SCAN_gap_with_the_coupling_eV": 0.13, "valence_top_at": "Γ", "conduction_bottom_at": "Γ", "valence_split_off_energy_eV": 0.094, "valence_spin_splitting_meV": 0, "valence_spin_splitting_coefficient_α_eV_Å": 0, "conduction_spin_splitting_meV": 0, "conduction_spin_splitting_coefficient_α_eV_Å": 0}, "ground_state": {"method": "r²SCAN+rVV10", "program": "dft", "energy_above_hull_meV_per_atom": 84, "magnetic_order": "none"}, "notes_on_the_results": {"notes": ["In so narrow a gap the coupling may have inverted the bands, which this calculation doesn't check.", "Without the coupling, the valence edge at Γ is a threefold level. With it, the edge there is twofold, counting spins, and a fourfold level lies 94 meV lower, which is the split-off energy. The coupling has the reverse of its sign in p orbitals, so papers often give this energy a minus sign.", "Without the coupling, the conduction edge isn't a threefold level that lies clear of the other bands, so it gets no split-off energy.", "The remaining notes are on the crystal's structure and ground state.", "The crystal lies 84 meV per atom above another structure of this formula, one built by analogy with a form of Ba₃SbN, in space group P6_3/mmc.", "In r²SCAN+rVV10, a gap as narrow as this crystal's is often half the real one, or less."]}, "run_times": {"this_property": ["r²SCAN single point, 2 runs (5 atoms): 5 s (54 k-points) and 6 s (256 k-points) on 4 vCPUs (Intel Xeon).", "r²SCAN single point with band energies, 3 runs (5 atoms, 128 k-points): from 5 s (bands at 2 k-points) to 10 s (bands at 48 k-points) on 4 vCPUs (Intel Xeon), summing to 20 s.", "r²SCAN+SOC single point with band energies (5 atoms, 5×5×5 k-mesh, with a search for the band edges over many further k-points): 4 s on 16 vCPUs (AMD EPYC).", "Together these used 3.1 vCPU-minutes."]}}